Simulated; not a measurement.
{"formula": "CsBa2Fe2F11", "space_group": "I4/mmm", "property": "Bader charges", "method": {"name": "r²SCAN+U (U = 2.5 eV on Fe), with Bader's analysis of the density", "program": "our DFT code", "known_error": "In our tests on over 100 crystals, our DFT code's and VASP's mean charges of an element differed by 0.01 e in the median, and by about 0.3 e at most, in perchlorates, where our DFT code's match a calculation with all the electrons."}, "notes": ["A Bader charge is not an oxidation state: in a salt it's usually smaller, and in an alloy it also counts how the atoms share the space.", "Our own script averages the atoms' charges, and gives any maximum of the density on a bond between two like atoms of a non-metal or metalloid to those atoms.", "The remaining notes are on the crystal's structure and ground state.", "In our tests on five chlorides and bromides, the gap in r²SCAN with a U was up to 1.5 eV too narrow. We have tested no fluoride, whose gap may be several eV too narrow.", "r²SCAN+U can choose the wrong magnetic order, or give one to a crystal that really has none."], "values": {"mean_charges_e": {"Cs": 0.95, "Ba": 1.75, "Fe": 2.12, "F": -0.79}, "mean_basin_volumes_Å3": {"Cs": 36.9, "Ba": 22.9, "Fe": 7.2, "F": 15.2}}, "structure": {"cell": {"a": 5.985, "c": 15.592}, "sites": [["Cs", "2a", 0, 0, 0], ["Ba", "4d", 0, 0.5, 0.25], ["Fe", "4e", 0, 0, 0.3761], ["F", "2b", 0, 0, 0.5], ["F", "4e", 0, 0, 0.2503], ["F", "16m", 0.2272, 0.2272, 0.3652]], "relaxed_in": "r²SCAN+U (U = 2.5 eV on Fe)", "starting_structure": "a calculated one, made by putting other elements into a structure from the Materials Project or the Crystallography Open Database and relaxing it with the learned potential PET-OMat"}, "ground_state": {"method": "r²SCAN+U", "program": "our DFT code", "energy_above_hull_meV_per_atom": 0, "magnetic_order": "antiferromagnetic"}, "notes_on_the_results": {"notes": ["The basins leave out 5% of the cell, where the density is under 0.001 electrons per bohr³."]}, "run_times": {"this_property": ["Our DFT code, r²SCAN+U single point with Bader charges (16 atoms, 147 k-points, spin-polarised): 53 s on 4 vCPUs (AMD EPYC)."]}}